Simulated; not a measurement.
{"formula": "Y3NiGe3", "space_group": "C2/m", "property": "Bader charges", "method": {"name": "r²SCAN, with Bader's analysis of the density", "program": "our DFT code", "known_error": "In our tests on over 100 crystals, our DFT code's and VASP's mean charges of an element differed by 0.01 e in the median, and by about 0.3 e at most, in perchlorates, where our DFT code's match a calculation with all the electrons."}, "notes": ["Sites are numbered by element in the order of the structure's list, and are given only where an element's atoms differ by 0.05 e or more.", "A Bader charge is not an oxidation state: in a salt it's usually smaller, and in an alloy it also counts how the atoms share the space.", "Our own script averages the atoms' charges, and gives any maximum of the density on a bond between two like atoms of a non-metal or metalloid to those atoms.", "Electrons between the atoms, as in an electride, count as an atom's unless the density has a maximum there."], "structure": {"cell": {"a": 10.538, "b": 4.219, "c": 13.85, "beta": 110.34}, "sites": [["Y", "4i", 0.0328, 0, 0.3831], ["Y", "4i", 0.0977, 0, 0.9211], ["Y", "4i", 0.2468, 0, 0.2297], ["Ni", "4i", 0.2528, 0, 0.6015], ["Ge", "4i", 0.3553, 0, 0.4562], ["Ge", "4i", 0.3736, 0, 0.9223], ["Ge", "4i", 0.4568, 0, 0.7613]], "relaxed_in": "r²SCAN", "starting_structure": "a calculated one from the Alexandria database"}, "values": {"mean_charges_e": {"Y": 1.58, "Ni": -0.65, "Ge": -1.37}, "charges_of_unlike_sites_e": {"Y1": 1.64, "Y2": 1.53, "Y3": 1.58, "Ge1": -0.92, "Ge2": -1.62, "Ge3": -1.56}, "mean_basin_volumes_Å3": {"Y": 16.4, "Ni": 16.9, "Ge": 26.1}}, "ground_state": {"method": "r²SCAN", "program": "our DFT code", "energy_above_hull_meV_per_atom": 6, "magnetic_order": "none"}, "run_times": {"this_property": ["Our DFT code, r²SCAN single point with Bader charges (14 atoms, 400 k-points): 26 s on 16 vCPUs (AMD EPYC)."]}}